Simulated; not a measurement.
{"formula": "Na2CrSiO4(CO3)", "space_group": "P2_1/m", "property": "electric field gradients and quadrupole couplings", "method": {"name": "r²SCAN+U (U = 1 eV on Cr)", "program": "dft", "known_error": "In our tests on 74 crystals, none a known magnet or with a U, 83 quadrupole couplings lay typically 10% from the measured ones, but small ones can be far off, and in four salts with nearly degenerate d orbitals Fe's Mössbauer splittings were mostly 1.6 to 3 times too large."}, "notes": ["The gradients are for atoms at rest. Vzz is the tensor's principal value of largest size. A coupling is the size of eQVzz/h, for the isotope's tabulated quadrupole moment Q (Stone, IAEA, INDC(NDS)-0833, 2021). A site's number counts its element's sites in the structure's order.", "The gradients are those of the magnetic state, whose order, uneven filling of the orbitals or slight distortion can give a site a gradient or an asymmetry that the structure's symmetry forbids. Where it makes a site's atoms differ, the largest is given. An NQR line leaves out the hyperfine field of that order, which would split it.", "The remaining notes are on the crystal's structure and ground state.", "r²SCAN+U can choose the wrong magnetic order, or give one to a crystal that really has none."], "caution": "Some of these results are doubtful; see the notes after them.", "structure": {"cell": {"a": 5.144, "b": 6.354, "c": 8.928, "beta": 91.31}, "sites": [["Na", "4f", 0.2431, 0.0117, 0.2651], ["Cr", "2e", 0.196, 0.25, 0.8487], ["Si", "2e", 0.7002, 0.25, 0.0725], ["C", "2e", 0.2766, 0.25, 0.5811], ["O", "2e", 0.0464, 0.25, 0.6395], ["O", "2e", 0.3173, 0.25, 0.4451], ["O", "2e", 0.3876, 0.25, 0.0409], ["O", "2e", 0.4618, 0.25, 0.6845], ["O", "2e", 0.8613, 0.25, 0.9167], ["O", "4f", 0.2156, 0.5422, 0.8313]], "relaxed_in": "r²SCAN+U (U = 1 eV on Cr)", "starting_structure": "a calculated one from the Materials Project"}, "values": {"sites": {"Na": {"Vzz_1e21_V_per_m2": -0.91, "asymmetry": 0.89, "Vzz_axis": "towards a neighbouring O", "isotope": "23Na", "quadrupole_coupling_size_MHz": 2.29, "highest_NQR_line_MHz": 1.29}, "Cr": {"Vzz_1e21_V_per_m2": -7.35, "asymmetry": 0.75, "isotope": "53Cr", "quadrupole_coupling_size_MHz": 26.7, "highest_NQR_line_MHz": 14.5}, "Si": {"Vzz_1e21_V_per_m2": 1.5, "asymmetry": 0.11}, "C": {"Vzz_1e21_V_per_m2": 2.84, "asymmetry": 0.42}, "O1": {"Vzz_1e21_V_per_m2": 10.4, "asymmetry": 0.06, "isotope": "17O", "quadrupole_coupling_size_MHz": 6.44, "highest_NQR_line_MHz": 1.93}, "O2": {"Vzz_1e21_V_per_m2": -12.1, "asymmetry": 0.8, "isotope": "17O", "quadrupole_coupling_size_MHz": 7.52, "highest_NQR_line_MHz": 2.05}, "O3": {"Vzz_1e21_V_per_m2": 6.18, "asymmetry": 0.89, "isotope": "17O", "quadrupole_coupling_size_MHz": 3.83, "highest_NQR_line_MHz": 1.03}, "O4": {"Vzz_1e21_V_per_m2": 10.8, "asymmetry": 0.09, "isotope": "17O", "quadrupole_coupling_size_MHz": 6.69, "highest_NQR_line_MHz": 2.0}, "O5": {"Vzz_1e21_V_per_m2": 6.46, "asymmetry": 0.16, "isotope": "17O", "quadrupole_coupling_size_MHz": 4.0, "highest_NQR_line_MHz": 1.19}, "O6": {"Vzz_1e21_V_per_m2": 6.49, "asymmetry": 0.69, "isotope": "17O", "quadrupole_coupling_size_MHz": 4.02, "highest_NQR_line_MHz": 1.12}}}, "ground_state": {"method": "r²SCAN+U", "program": "dft", "energy_above_hull_meV_per_atom": 78, "magnetic_order": "ferromagnetic", "kind_of_order_is_decided_in_this_method": false}, "notes_on_the_results": {"notes": ["Where the asymmetry is near 1, Vzz's sign and axis say little.", "The remaining notes are on the crystal's structure and ground state.", "The magnetic order is undecided, since the lowest states are too close to rank with confidence.", "The electrons with a U may settle in several states, and this is the lowest that a search found in this cell.", "In our tests on oxides of tetravalent or pentavalent Cr, so narrow a gap in r²SCAN with a U was typically a quarter of HSE06's. So it may be several times too narrow, though the only one that we could set against measurement was too wide."]}, "run_times": {"this_property": ["r²SCAN+U single point with electric field gradients (24 atoms, 192 k-points, spin-polarised): 76 s on 16 vCPUs (Intel Xeon)."]}}